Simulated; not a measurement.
{"formula": "Sr2CePuN4", "space_group": "P2/m", "property": "band gap", "method": {"name": "HSE06, without phonons or spin–orbit coupling", "program": "dft", "known_error": "We have no test on such magnets, and in our tests on four magnetic dioxides of actinides HSE06 missed the measured gap by 0.3 eV on average."}, "notes": ["Whether the gap is direct is judged in the zone of the magnetic cell, which is twice as large as the crystal's primitive cell and folds its bands.", "Spin–orbit coupling, which is left out, splits a partly filled f shell, and may change this gap markedly.", "The remaining notes are on the crystal's structure and ground state.", "A partly filled 5f shell has several states in r²SCAN, and a calculation can end in one that is up to 0.1 eV per atom above the lowest, with another gap and another ranking of the magnetic orders.", "r²SCAN puts the filled 5f levels of plutonium too high and the empty ones too low, so the real gap may be much wider than r²SCAN's.", "r²SCAN can choose the wrong magnetic order, or give one to a crystal that really has none."], "caution": "The crystal's structure or ground state is in some doubt; see the notes after the results.", "structure": {"cell": {"a": 6.262, "b": 3.596, "c": 6.35, "beta": 109.59}, "sites": [["Sr", "1a", 0, 0, 0], ["Sr", "1e", 0.5, 0.5, 0], ["Ce", "1f", 0, 0.5, 0.5], ["Pu", "1g", 0.5, 0, 0.5], ["N", "2m", 0.2359, 0, 0.708], ["N", "2n", 0.2739, 0.5, 0.296]], "relaxed_in": "r²SCAN", "starting_structure": "a calculated one from the Alexandria database"}, "values": {"band_gap_eV": 1.35, "gap_type": "direct", "least_direct_gap_eV": 1.35, "band_gap_with_spin_orbit_eV": null}, "ground_state": {"method": "r²SCAN", "program": "dft", "energy_above_hull_meV_per_atom": 8, "band_gap_eV": 0.65, "band_gap_with_spin_orbit_eV": 0.61, "magnetic_order": "antiferromagnetic", "kind_of_order_is_decided_in_this_method": false}, "notes_on_the_results": {"notes": ["HSE06 with spin–orbit coupling isn't set up here for magnets. The change that the coupling makes in r²SCAN would leave a gap of 1.30 eV, but what it does to this partly filled shell there needn't hold in HSE06.", "The remaining notes are on the crystal's structure and ground state.", "The ground state's moments on plutonium are the spins alone, without the orbital moments that spin–orbit coupling brings. The real moments on plutonium, and their order, may be quite different, or they may vanish.", "A run with spin–orbit coupling can settle in several states, so it was started both afresh and from the saved density of a run without the coupling. The start from the density gives the values with the coupling, since it ended 11 meV per Pu atom below the fresh start, which had a gap of 0.72 eV. These starts can't rule out a still lower state. Each run that read the density was on the DFT code, and its time includes a repeat of the run that saved it.", "The magnetic order is undecided, since the states that were compared may fill their orbitals differently."]}, "run_times": {"this_property": ["HSE06 single point with band energies, 2 runs (16 atoms, 30 k-points, bands at 7 k-points, spin-polarised): 9.1 to 11 min each on 16 vCPUs (Intel Xeon).", "PBEsol+U single point, 2 runs (16 atoms, 8 k-points, spin-polarised): 23 to 30 s each on 4 vCPUs (Intel Xeon).", "PBEsol+U search for the lowest filling of the orbitals (16 atoms, 8 k-points, spin-polarised, light settings): 97 s on 4 vCPUs (Intel Xeon).", "Together these used 5.6 vCPU-hours."]}}